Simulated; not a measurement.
{"formula": "Zr6AlO", "space_group": "R-3", "property": "orbital make-up of the electronic states", "method": {"name": "r²SCAN, with Löwdin's projections of the states", "program": "our DFT code", "known_error": "In our tests on 61 crystals, our DFT code and VASP agreed within 0.05 eV on a centre and 1 point on a share nine times in ten, but another choice of orbitals often changes a share by 10 to 60% of itself, and typically moves a centre by 0.1 eV, or by 0.3 for an early metal's d and 0.7 for a metal's p."}, "notes": ["Our DFT code projects the states on free atoms' orbitals, made orthogonal by Löwdin's method, and our own script averages over energy, so counts and shares are approximate.", "A shell's centre is the mean energy of the middle 80% of its filled states, over all its element's atoms, and its marks are the means around their 10% and 90% points. Its count includes its share of the bonds, so a formally empty shell has one too.", "What a shell has below the lowest energy that is counted, as in the 2s bands of N, O and F, is left out, so its count can be short.", "Energies are from the Fermi level, and states are counted down to −12 eV. A shell may have gaps between its marks, so its centre is a mean and needn't be a level. Weight in a distant band can pull a mark far out, and the centre too.", "Densities of states are of both spins, and are converged to about 5%, except beside narrow peaks and in dips. Those at the Fermi level are averaged over about 0.1 eV, so beside a steep edge they take in its tail.", "The rest of the states lies in shells that aren't named, such as most elements' outer s, or in no orbital, as between the atoms. Most metals' empty p shells aren't projected on, so their neighbours' counts and shares take in part of that weight."], "structure": {"cell": {"a": 8.475, "c": 7.646}, "sites": [["Zr", "18f", 0.0732, 0.2522, 0.6625], ["Al", "3a", 0, 0, 0], ["O", "3b", 0, 0, 0.5]], "relaxed_in": "r²SCAN", "starting_structure": "a calculated one from the Alexandria database"}, "values": {"filled_shells": {"Zr 4d": {"electrons_per_atom": 3.0, "centre_eV": -1.45, "lower_mark_eV": -4.2, "upper_mark_eV": -0.3}, "Al 3p": {"electrons_per_atom": 2.5, "centre_eV": -2.11, "lower_mark_eV": -3.4, "upper_mark_eV": -0.7}, "O 2p": {"electrons_per_atom": 4.8, "centre_eV": -7.11, "lower_mark_eV": -7.2, "upper_mark_eV": -5.5}}, "states_at_the_fermi_level_per_eV_per_atom": 0.87, "mean_states_per_eV_per_atom_in_ranges_from_the_fermi_level": {"−1.5 to 0 eV": 0.97, "−0.3 to 0 eV": 0.86, "0 to 0.3 eV": 0.75, "0 to 1.5 eV": 0.75}, "shares_at_the_fermi_level_percent": {"Zr 4d": 86, "Al 3p": 3, "O 2p": 1, "the rest": 11}, "states_at_the_fermi_level_per_eV_per_atom_of_its_element": {"Zr 4d": 0.99, "Al 3p": 0.2, "O 2p": 0.056}}, "ground_state": {"method": "r²SCAN", "program": "our DFT code", "energy_above_hull_meV_per_atom": 89, "magnetic_order": "none"}, "notes_on_the_results": {"notes": ["Within 1.5 eV of the Fermi level the density of states, per eV and atom and averaged over about 0.1 eV, is highest (1.26) at −0.60 eV. It stays above half of that from −2.18 to +0.68 eV, which reaches beyond those 1.5 eV. Within 1.5 eV of the Fermi level it is lowest (0.50) at +1.20 eV."]}, "run_times": {"this_property": ["Our DFT code, r²SCAN single point with density of states (8 atoms, 7×7×7 k-mesh, 13×13×13 k-mesh for the density of states): 22 s on 16 vCPUs (AMD EPYC)."]}}